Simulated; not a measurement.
{"formula": "Li2Fe(CO3)(PO4)", "space_group": "P-1", "property": "relaxed structure and formation energy", "method": {"name": "r²SCAN+U (U = 2.5 eV on Fe)", "program": "dft", "known_error": "On oxides and halides with a U in our tests, it missed measured formation enthalpies by 0.03 eV per atom and volumes by 1% on average. Its competing phases and elements may have used any of our builds. Put on one zero, their energies agreed within 0.13 meV per atom in nine of ten, but about one magnetic run in fifty ended in another state."}, "notes": ["A learned potential took the relaxation's first steps, and DFT finished it. No distortion of lower symmetry was looked for, except any that an order of spins or orbitals brings, so the crystal may be unstable against one.", "The hull is built from a list of measured and predicted phases of these elements, in the same method. Most of those were relaxed by a learned potential and then loosely by DFT, which in a few left the potential's cell as it was.", "The energies of the metals with a U, and of O₂, F₂ and Cl₂, each have a shift that is fitted to measured formation enthalpies.", "A label such as Li1 counts that element's sites, in the structure's order.", "The formation energy is relative to bcc Li, Fe's fitted energy, graphite, black P (measured enthalpies usually start from red P or else from white P, which lies higher) and O₂'s fitted energy.", "The relaxed crystal is itself among the listed phases, one from the Materials Project.", "Its gap is called direct or indirect in the zone of the magnetic cell, which is twice as large as the crystal's primitive cell and folds its bands.", "In our tests on oxides, the gap in r²SCAN with a U missed measured ones by 0.5 eV on average, and was about as often too wide as too narrow.", "r²SCAN+U can choose the wrong magnetic order, or give one to a crystal that really has none."], "structure": {"cell": {"a": 4.968, "b": 6.26, "c": 8.419, "alpha": 95.87, "beta": 92.4, "gamma": 94.46}, "sites": [["Li", "2i", 0.1597, 0.0276, 0.2086], ["Li", "2i", 0.2525, 0.5364, 0.2287], ["Fe", "2i", 0.3084, 0.7507, 0.6481], ["C", "2i", 0.2487, 0.7486, 0.9395], ["P", "2i", 0.2074, 0.2416, 0.5795], ["O", "2i", 0.0466, 0.7108, 0.8304], ["O", "2i", 0.0873, 0.6984, 0.4439], ["O", "2i", 0.2093, 0.7531, 0.0858], ["O", "2i", 0.2085, 0.0556, 0.6837], ["O", "2i", 0.3214, 0.174, 0.415], ["O", "2i", 0.3823, 0.4398, 0.6585], ["O", "2i", 0.4811, 0.7827, 0.8808]], "relaxed_in": "r²SCAN+U (U = 2.5 eV on Fe)", "before_relaxation": {"source": "a calculated one from the Materials Project", "space_group": "P-1", "cell": {"a": 5.063, "b": 6.343, "c": 8.506, "alpha": 96.09, "beta": 93.05, "gamma": 94.25}, "sites": [["Li", "2i", 0.1429, 0.0168, 0.216], ["Li", "2i", 0.2504, 0.5344, 0.2297], ["Fe", "2i", 0.3099, 0.7518, 0.6501], ["C", "2i", 0.2431, 0.7483, 0.9404], ["P", "2i", 0.2115, 0.2425, 0.5776], ["O", "2i", 0.0435, 0.7144, 0.8291], ["O", "2i", 0.0815, 0.7, 0.4474], ["O", "2i", 0.203, 0.7511, 0.0863], ["O", "2i", 0.2144, 0.0585, 0.6826], ["O", "2i", 0.3251, 0.1738, 0.4142], ["O", "2i", 0.3835, 0.4408, 0.6577], ["O", "2i", 0.4744, 0.7804, 0.8838]]}}, "values": {"formation_energy_eV_per_atom": -2.155, "energy_above_hull_meV_per_atom": 15, "band_gap_eV": 2.55, "gap_is_direct": false, "least_direct_gap_eV": 2.57, "density_g_per_cm3": 2.88, "volume_Å3_per_atom": 10.81, "magnetic_order": "antiferromagnetic", "kind_of_order_is_decided_in_this_method": true, "net_moment_μB_per_formula_unit": 0.0, "dimensions_of_bonding": 3, "is_polar": false, "nearest_neighbours_Å": {"C–O": 1.25, "P–O": 1.53, "Li–O": 1.92, "Fe–O": 1.97}, "neighbours": {"Li1": "5 O at 1.95 to 2.26 Å [distorted LiO₅ trigonal bipyramid]", "Li2": "5 O (4 at 1.92 to 2.20 and 1 at 2.59 Å) [distorted LiO₅ square pyramid; 1 more O at 2.92 Å]", "Fe": "6 O at 1.97 to 2.09 Å [FeO₆ octahedron, angles 63 to 107°]", "C": "3 O (1 at 1.25, 1 at 1.29 and 1 at 1.32 Å)", "P": "4 O (2 at 1.53 and 2 at 1.55 Å)", "O1": "1 C at 1.32 Å, 2 Li at 2.04 and 2.07 Å and 1 Fe at 2.08 Å", "O2, O4, O5 and O6": "1 P at 1.53 to 1.55 Å, 1 Fe at 1.97 to 2.02 Å and 1 Li at 1.99 to 2.20 Å", "O3": "1 C at 1.25 Å and 2 Li at 1.92 and 1.95 Å", "O7": "1 C at 1.29 Å, 1 Fe at 2.09 Å and 2 Li at 2.26 and 2.59 Å"}, "shortest_distances_of_other_pairs_Å": {"Li–C": 2.79, "Li–Fe": 3.03, "Li–Li": 3.17}, "lowest_mixture_of_other_formulas": [{"formula": "LiFe(CO3)2", "space_group": "R-3", "share_of_atoms": 0.417, "formation_energy_eV_per_atom": -1.751, "structure_is_from": "the Materials Project"}, {"formula": "Li3Fe2(PO4)3", "space_group": "P2_1/c", "share_of_atoms": 0.417, "formation_energy_eV_per_atom": -2.391, "structure_is_from": "the Materials Project"}, {"formula": "Li3PO4", "space_group": "Pmn2_1", "share_of_atoms": 0.167, "formation_energy_eV_per_atom": -2.662, "structure_is_from": "the Materials Project"}], "energy_above_that_mixture_meV_per_atom": 15}, "notes_on_the_results": {"notes": ["Through its 5 O, Li1 shares edges with 1 Li and 2 Fe, and corners with 1 Li (Li–O–Li 110°), 3 C and 2 P. Through its 5 O, Li2 shares edges with 1 Li and 1 Fe, and corners with 1 Li (Li–O–Li 110°), 2 Fe, 3 C and 2 P. Through its 6 O, Fe shares edges with 3 Li and 1 C, and corners with 2 Li and 4 P. Through its 3 O, C shares an edge with 1 Fe, and corners with 6 Li. Through its 4 O, P shares corners with 4 Li and 4 Fe.", "Another structure of this formula, one from the Materials Project in space group P-1 too but with its atoms arranged differently, lies 6 meV per atom above the crystal.", "Occupations of the d shells' natural orbitals, out of 1 for each spin, with U = 2.5 eV on Fe: Fe, majority 1.00 × 3, 0.99 × 2 and minority 0.28, 0.23, 0.08 × 2, 0.06."]}, "run_times": {"relaxation_and_ground_state": ["The learned potential PET-OMat, first guess at the structure, which DFT may not use (24 atoms): 13 s on 4 vCPUs (AMD EPYC).", "r²SCAN+U single point, 24 runs (spin-polarised): from 5 s (48 atoms, 12 k-points, light settings) to 79 s (48 atoms, 84 k-points) on 16 vCPUs, summing to 6.1 min.", "r²SCAN+U single point (24 atoms, 24 k-points, light settings): 18 s on 4 vCPUs (Intel Xeon).", "r²SCAN+U relaxation (24 atoms, 40 k-points, spin-polarised, 7 steps): 30 s on 16 vCPUs (Intel Xeon).", "r²SCAN+U single point with band energies, 2 runs (48 atoms, 84 k-points, spin-polarised): 1.9 min (bands at 66 k-points) and 3.1 min (bands at 107 k-points) on 16 vCPUs (Intel Xeon).", "Together these used 3.1 vCPU-hours."]}}